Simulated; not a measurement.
{"formula": "K6ZnO4", "space_group": "P6_3mc", "property": "relaxed structure and formation energy", "method": {"name": "r²SCAN", "program": "dft", "known_error": "On oxides and halides in our tests, it missed measured formation enthalpies by 0.07 eV per atom and volumes by 1% on average. Its competing phases and elements may have used any of our builds. Put on one zero, their energies agreed within 0.13 meV per atom in nine of ten, but about one magnetic run in fifty ended in another state."}, "notes": ["A learned potential took the relaxation's first steps, and DFT finished it. No distortion of lower symmetry was looked for, except any that an order of spins or orbitals brings, so the crystal may be unstable against one.", "The hull is built from a list of measured and predicted phases of these elements, in the same method. Most of those were relaxed by a learned potential and then loosely by DFT, which in a few left the potential's cell as it was.", "A label such as K1 counts that element's sites, in the structure's order.", "The formation energy is relative to bcc K, hcp Zn and O₂ molecules.", "The gap of an oxide of Zn, Cd, In or tetravalent Sn in r²SCAN is often half the real one."], "values": {"formation_energy_eV_per_atom": -1.337, "energy_above_hull_meV_per_atom": 0, "cohesive_energy_eV_per_atom": 2.97, "band_gap_eV": 2.11, "gap_is_direct": false, "least_direct_gap_eV": 2.12, "density_g_per_cm3": 3.01, "volume_Å3_per_atom": 18.27, "magnetic_order": "none", "dimensions_of_bonding": 3, "is_polar": true, "nearest_neighbours_Å": {"Zn–O": 2.01, "K–O": 2.63}, "neighbours": {"K1": "4 O (1 at 2.63, 2 at 2.72 and 1 at 2.74 Å) [KO₄, with angles of 76, 103, 110 and 136°]", "K2": "6 O at 2.71 to 3.21 Å, 2 Zn at 3.03 and 3.20 Å and 2 K at 3.06 Å [KO₆ octahedron, uneven bonds, angles 65 to 105°]", "Zn": "4 O (1 at 2.01 and 3 at 2.05 Å) [ZnO₄ tetrahedron]", "O1": "1 Zn at 2.01 Å and 9 K (3 at 2.74, 3 at 2.76 and 3 at 3.21 Å)", "O2": "1 Zn at 2.05 Å and 7 K at 2.63 to 2.93 Å"}, "lowest_mixture_of_other_formulas": [{"formula": "K4ZnO3", "space_group": "P-1", "share_of_atoms": 0.727, "formation_energy_eV_per_atom": -1.388, "structure_is_from": "the Materials Project"}, {"formula": "K2O", "space_group": "Fm-3m", "share_of_atoms": 0.273, "formation_energy_eV_per_atom": -1.167, "structure_is_from": "the Materials Project"}], "energy_above_that_mixture_meV_per_atom": -9}, "structure": {"cell": {"a": 8.417, "c": 6.551}, "sites": [["K", "6c", 0.1456, 0.8544, 0], ["K", "6c", 0.465, 0.535, 0.3274], ["Zn", "2b", "1/3", "2/3", 0.7172], ["O", "2b", "1/3", "2/3", 0.0247], ["O", "6c", 0.2002, 0.7998, 0.6174]], "relaxed_in": "r²SCAN", "before_relaxation": {"source": "a calculated one from the Alexandria database", "space_group": "P6_3mc", "cell": {"a": 8.589, "c": 6.658}, "sites": [["K", "6c", 0.1454, 0.8546, 0], ["K", "6c", 0.4641, 0.5359, 0.3324], ["Zn", "2b", "1/3", "2/3", 0.7223], ["O", "2b", "1/3", "2/3", 0.0299], ["O", "6c", 0.2001, 0.7999, 0.6207]]}}, "notes_on_the_results": {"notes": ["Learned potentials relaxed some other structures of this formula and put them higher, and DFT didn't calculate them. The nearest is in space group P4_2/nmc, and is estimated to lie about 125 meV per atom higher.", "The relaxed crystal is itself among the listed phases, one built by analogy with a form of K₆MgO₄.", "No moments survive from a start with parallel spins.", "The band gap is indirect, from a point near k = (0.2, 0.07, 0) to Γ. At their nearest, the two edges' k-points lie 0.21 Å⁻¹ apart. The least direct gap lies at Γ. Here k is in the reciprocal axes of the conventional cell."]}, "run_times": {"relaxation_and_ground_state": ["The learned potential PET-MAD, first guess at the structure, which DFT may not use (22 atoms): 12 s on 4 vCPUs (Intel Xeon).", "r²SCAN single point, 2 runs (22 atoms): 17 s (36 k-points, spin-polarised) and 33 s (150 k-points) on 4 vCPUs.", "r²SCAN relaxation (22 atoms, 36 k-points, 5 steps): 27 s on 4 vCPUs (AMD EPYC).", "r²SCAN single point with band energies (22 atoms, 36 k-points, bands at 44 k-points): 17 s on 16 vCPUs (AMD EPYC).", "r²SCAN single point with band energies (22 atoms, 36 k-points, bands at 13 k-points): 20 s on 4 vCPUs (AMD EPYC).", "Together these used 12 vCPU-minutes."]}}